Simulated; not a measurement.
{"material": "amorphous Si₆₀Ca₃₀Al₁₀ oxide", "family": "silicate glasses and oxynitrides", "design": {"base": "Si", "second": "Al", "second_percent": 10, "third": "Ca", "third_percent": 30, "fourth": null, "fourth_percent": 0, "nitrogen": 0}, "nominal_atomic_percent": {"Al": 3.77, "Ca": 11.32, "O": 62.26, "Si": 22.64}, "method": "The learned potential PET-MAD-S 1.6 cooled 6 melts of about 101 atoms (starting temperature 3800 to 4200 K) at 84 to 93 K/ps, with its pressure corrected to DFT's, to 45% of their starting temperature, and then to 300 K in a few ps. r²SCAN+rVV10 then relaxed each glass's atoms and volume at 0 K. Springs kept the hot anions from pairing. So fast a quench leaves more disorder than a real glass has, and the composition may really crystallise or unmix. VASP then calculated the cells in r²SCAN+rVV10 at one k-point, without spin. A cell counts as relaxed if no force is over 0.15 eV/Å. A learned potential proposes how the ions follow a strain or a field, and directions in which it slides are pinned. That can leave one cell's modulus a fifth too high. The moduli are Voigt's averages, an upper bound. Neighbours are counted within 1.32 times the cation's usual distance to its three nearest anions, and their means are over the cations. The mean bond length averages each kind of bond's median. The formation energy is from the elements' crystals and molecules, whose runs had their own cutoff and k-meshes, with no correction. The electrons' responses are plain r²SCAN's. The spectrum is of independent electrons on a finer mesh, with the empty bands raised by HSE06's shift. Tauc's line is fitted where α is 30,000 to 200,000 per cm, and no gap is given where it ends well below the cells' lowest transitions. The index is at 633 nm, from ε∞ in a finite field, with that spectrum's dispersion.", "check_against_measurements": {"summary": "Against measurements on dense films and bulk glasses of oxides and oxynitrides, this method's mean error, and its root-mean-square error in a change, were: density 1% low and 5% (45 cases); Young's modulus 18% low and 21% (29 cases); index 1% high and 3% (34 cases); dielectric constant κ 3% low and 37% (76 cases); Tauc gap 13% low and 23% (31 cases, and 1 with no value). Over amorphous materials of all sorts, they were 1% high and 2% for 50 bond lengths, and 1% high and 13% for 53 coordination numbers. No formation energy or thermal conductivity was compared.", "properties": {"density": {"bar": "met", "least_change_taken_as_resolved": "12%"}, "Young's modulus": {"bar": "missed, with an error in a change of 21% (23% among films), against a bar of 11% and 64% for predicting no change", "least_change_taken_as_resolved": "26%"}, "refractive index": {"bar": "missed, with an error in a change of 4.1% among films, against a bar of 3.5% and 19% for predicting no change", "least_change_taken_as_resolved": "7%"}, "dielectric constant κ": {"bar": "missed, with an error in a change of 37% (45% among films), against a bar of 15% and 90% for predicting no change", "least_change_taken_as_resolved": "57%"}, "Tauc gap": {"bar": "missed, with an error in a change of 23%, against a bar of 9% and 39% for predicting no change", "least_change_taken_as_resolved": "26%"}, "mean bond length": {"bar": "missed, with an error in a change of 2.7% among films, against a bar of 2% and 22% for predicting no change", "least_change_taken_as_resolved": "4%"}, "mean coordination number": {"bar": "missed, with an error in a change of 13% (15% among films), against a bar of 10% and 69% for predicting no change", "least_change_taken_as_resolved": "17%"}}}, "density_g_per_cm3": {"mean": 2.654, "standard_error": 0.053, "cells": 5}, "youngs_modulus_gpa": {"mean": 68.289, "standard_error": 2.47, "cells": 5}, "refractive_index": {"mean": 1.585, "standard_error": 0.015, "cells": 4}, "static_dielectric_constant": {"mean": 7.048, "standard_error": 0.167, "cells": 4}, "tauc_gap_ev": {"mean": 6.579, "standard_error": 0.062, "cells": 4}, "mean_coordination": {"mean": 4.632, "standard_error": 0.024, "cells": 5}, "mean_bond_length_angstrom": {"mean": 1.94, "standard_error": 0.006, "cells": 5}, "formation_energy_ev_per_atom": {"mean": -3.129, "standard_error": 0.009, "cells": 5}, "reuss_lower_bound_on_youngs_modulus_gpa": 62.074, "neighbours": {"Al": {"O": {"number": 4.3, "median_distance_angstrom": 1.765}}, "Ca": {"O": {"number": 6.0, "median_distance_angstrom": 2.409}}, "O": {"Al": {"number": 0.274, "median_distance_angstrom": 1.765}, "Ca": {"number": 1.07, "median_distance_angstrom": 2.409}, "Si": {"number": 1.459, "median_distance_angstrom": 1.63}}, "Si": {"O": {"number": 4.018, "median_distance_angstrom": 1.63}}}, "spectrum": {"note": "Near and below the gap it includes the defect states that so fast a quench leaves.", "photon_energy_ev": [5.6, 6.1, 6.6, 7.1, 7.6, 8.1, 8.6, 9.1, 9.6], "epsilon_2": [0.0, 0.005, 0.034, 0.1, 0.245, 0.456, 0.806, 1.343, 1.776]}, "notes_on_the_results": {"remarks": ["Cell 5 gave no relaxation. The relaxation stalled.", "HSE06's highest filled and lowest empty levels at Γ, which may be a defect's, lie 5.89, 5.62, 5.88, 5.86 eV apart in the cells. It puts the six levels on each side of the gap 1.19 eV further apart, on average, than r²SCAN does.", "Tauc's line is fitted to the cells' mean r²SCAN spectrum of independent electrons, raised by that much, where α is 30,000 to 200,000 cm⁻¹. α first reaches 10,000 cm⁻¹ at 6.80 eV and 100,000 cm⁻¹ at 8.15 eV.", "The cells' own indices are 1.611, 1.571, 1.606, 1.549, and those cells' mean density is 2.657 g/cm³."]}, "run_times": ["melt and quench on the learned potential PET-MAD-S 1.6 (with VASP's single points, to correct its pressure), 6 runs (98 to 103 atoms): 6,612 to 8,080 s each on 4 vCPUs (AMD EPYC).", "r²SCAN+rVV10 relaxation in VASP, 6 runs (98 to 103 atoms): 280 to 2,750 s each on 16 vCPUs (AMD EPYC).", "r²SCAN response to a field in VASP, 4 runs (98 to 103 atoms): 1,029 to 2,357 s each on 16 vCPUs (AMD EPYC).", "r²SCAN+rVV10 force constants in VASP, 4 runs (98 to 103 atoms): 466 to 1,284 s each on 16 vCPUs (AMD EPYC, Intel Xeon).", "r²SCAN+rVV10 elastic constants in VASP, 5 runs (98 to 103 atoms): 757 to 1,462 s each on 16 vCPUs (AMD EPYC).", "HSE06 levels in VASP, 4 runs (98 to 103 atoms): 198 to 278 s each on 16 vCPUs (AMD EPYC).", "r²SCAN optical spectrum in VASP, 4 runs (98 to 103 atoms): 398 to 759 s each on 16 vCPUs (AMD EPYC, Intel Xeon).", "r²SCAN response to a field in VASP (again, by damped steps, as the Born charges had missed their sum rule) (103 atoms): 2,583 s on 16 vCPUs (AMD EPYC)."]}